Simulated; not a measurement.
{"formula": "Ta2Co2RuIrZn2", "space_group": "P-4m2", "property": "Bader charges", "method": {"name": "r²SCAN, with Bader's analysis of the density", "program": "our DFT code", "known_error": "In our tests on over 100 crystals, our DFT code's and VASP's mean charges of an element differed by 0.01 e in the median, and by about 0.3 e at most, in perchlorates, where our DFT code's match a calculation with all the electrons."}, "notes": ["Sites are numbered by element in the order of the structure's list, and are given only where an element's atoms differ by 0.05 e or more.", "A Bader charge is not an oxidation state: in a salt it's usually smaller, and in an alloy it also counts how the atoms share the space.", "Our own script averages the atoms' charges, and gives any maximum of the density on a bond between two like atoms of a non-metal or metalloid to those atoms.", "Electrons between the atoms, as in an electride, count as an atom's unless the density has a maximum there.", "The values leave out spin–orbit coupling.", "The remaining notes are on the crystal's structure and ground state.", "r²SCAN puts the magnetic metals Cr, Fe and Co too low in energy beside many of their compounds, so one that has been made can seem unstable, most of all where that element is among its competing phases.", "r²SCAN can give a metal moments that are too large, or that the real one lacks, and can choose the wrong order."], "values": {"mean_charges_e": {"Ta": 1.35, "Co": -0.28, "Ru": -1.07, "Ir": -1.55, "Zn": 0.25}, "charges_of_unlike_sites_e": {"Co1": -0.33, "Co2": -0.24}, "mean_basin_volumes_Å3": {"Ta": 13.0, "Co": 12.6, "Ru": 17.7, "Ir": 20.1, "Zn": 11.1}}, "structure": {"cell": {"a": 4.29, "c": 6.04}, "sites": [["Ta", "2g", 0, 0.5, 0.2479], ["Co", "1a", 0, 0, 0], ["Co", "1c", 0.5, 0.5, 0.5], ["Ru", "1b", 0.5, 0.5, 0], ["Ir", "1d", 0, 0, 0.5], ["Zn", "2g", 0, 0.5, 0.7523]], "relaxed_in": "r²SCAN", "starting_structure": "a calculated one from the Open Quantum Materials Database"}, "ground_state": {"method": "r²SCAN", "program": "our DFT code", "energy_above_hull_meV_per_atom": 36, "magnetic_order": "ferrimagnetic", "kind_of_order_is_decided_in_this_method": false}, "run_times": {"this_property": ["Our DFT code, r²SCAN single point with Bader charges (8 atoms, 768 k-points, spin-polarised): 2.6 min on 4 vCPUs (AMD EPYC)."]}}